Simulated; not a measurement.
{"formula": "Sm5Ga3", "space_group": "P4/ncc", "property": "magnetic moments under pressure", "method": {"name": "r²SCAN, from cells of slightly less and more volume with the shape and atoms relaxed, at 0 K", "program": "our DFT code", "known_error": "In our tests of r²SCAN on three strongly magnetic metals, the net moment's fall with pressure was within 12% of the measured one in two of them, but three times too small in YFe₂, and in 29 crystals whose d ln m/d ln V was 1 or more, another meta-GGA found no magnetic order in half, and typically differed by a factor of two in the rest; none of those tests used our PAW files with 4f in the core."}, "notes": ["The remaining notes are on the crystal's structure and ground state.", "Sm is calculated as trivalent, with its 4f electrons held in the core, so their moment and levels are left out. Its PAW file is pslibrary's, regenerated with an added f projector that was set by agreement with VASP."], "caution": "The crystal's structure or ground state is in some doubt; see the notes after the results.", "structure": {"origin_choice": 2, "cell": {"a": 7.769, "c": 14.394}, "sites": [["Sm", "4c", 0.25, 0.25, 0.2208], ["Sm", "16g", 0.0649, 0.5922, 0.1037], ["Ga", "4c", 0.25, 0.25, 0.0059], ["Ga", "8f", 0.1305, 0.8695, 0.25]], "relaxed_in": "r²SCAN", "starting_structure": "a measured one from the Crystallography Open Database"}, "values": {"log_moment_slope_with_log_volume": -2.98, "hydrostatic_bulk_modulus_GPa": 53.9}, "ground_state": {"method": "r²SCAN", "program": "our DFT code", "energy_above_hull_meV_per_atom": 1, "magnetic_order_without_4f_moments": "ferromagnetic", "kind_of_order_is_decided_in_this_method": false}, "notes_on_the_results": {"notes": ["With 2% less and more volume (steps of 0.02 in ln V), and the shape and atoms relaxed, in the same magnetic order, the pressure changes by +1.11 and −1.04 GPa, which is a bulk modulus of 53.9 GPa. Each 1% of volume changes a by 0.27% and c by 0.47%.", "The integral of the spin density's size, which is 0.05 μB per atom, changes by +4.70% when squeezed and by −7.22% when stretched, so d ln m/d ln V is −2.98. The net moment changes by +0.013 and −0.020 μB per formula unit.", "The remaining notes are on the crystal's structure and ground state.", "The magnetic order is undecided, since a rougher run with opposed spins, which are slight within the atomic spheres, ended near or below parallel spins and wasn't followed up. DFT often gives a metal weak moments, outside its 4f shells, that the real one lacks, so this one's may not be real. In the real crystal, ordered 4f spins can induce such weak moments, and set their order."]}, "run_times": {"this_property": ["Our DFT code, r²SCAN relaxation in a fixed cell, 7 runs (32 atoms, 100 k-points, spin-polarised): from 2.5 min (1 step) to 5.1 min (4 steps) on 16 vCPUs (Intel Xeon), summing to 26 min."]}}